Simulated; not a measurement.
{"formula": "ZnNiF4", "space_group": "P-1", "property": "relaxed structure and formation energy", "method": {"name": "r²SCAN+U (U = 2.4 eV on Ni)", "program": "dft", "known_error": "On oxides and halides with a U in our tests, it missed measured formation enthalpies by 0.03 eV per atom and volumes by 1% on average. Its competing phases and elements may have used any of our builds. Put on one zero, their energies agreed within 0.13 meV per atom in nine of ten, but about one magnetic run in fifty ended in another state."}, "notes": ["A learned potential took the relaxation's first steps, and DFT finished it. No distortion of lower symmetry was looked for, except any that an order of spins or orbitals brings, so the crystal may be unstable against one.", "The hull is built from a list of measured and predicted phases of these elements, in the same method. Most of those were relaxed by a learned potential and then loosely by DFT, which in a few left the potential's cell as it was.", "The energies of the metals with a U, and of O₂, F₂ and Cl₂, each have a shift that is fitted to measured formation enthalpies.", "In our tests on fluorides of Cr and Co, the method favoured the metal's higher valence by about 0.2 eV per metal atom, which bears on the energy above the hull.", "A label such as Ni1 counts that element's sites, in the structure's order.", "The formation energy is relative to hcp Zn, Ni's fitted energy and F₂'s fitted energy.", "Its gap is called direct or indirect in the zone of the magnetic cell, which is twice as large as the crystal's primitive cell and folds its bands.", "In our tests on five chlorides and bromides, the gap in r²SCAN with a U was up to 1.5 eV too narrow. We have tested no fluoride, whose gap may be several eV too narrow.", "r²SCAN+U can choose the wrong magnetic order, or give one to a crystal that really has none."], "structure": {"cell": {"a": 4.914, "b": 5.459, "c": 5.611, "alpha": 71.86, "beta": 71.67, "gamma": 90.05}, "sites": [["Zn", "2i", 0.2469, 0.682, 0.5204], ["Ni", "1a", 0, 0, 0], ["Ni", "1e", 0.5, 0.5, 0], ["F", "2i", 0.1754, 0.4412, 0.3162], ["F", "2i", 0.1882, 0.9725, 0.2565], ["F", "2i", 0.2881, 0.786, 0.8165], ["F", "2i", 0.331, 0.3274, 0.7678]], "relaxed_in": "r²SCAN+U (U = 2.4 eV on Ni)", "before_relaxation": {"source": "a calculated one from the Alexandria database", "space_group": "P-1", "cell": {"a": 5.001, "b": 5.558, "c": 5.687, "alpha": 71.68, "beta": 71.65, "gamma": 89.54}, "sites": [["Zn", "2i", 0.2425, 0.6801, 0.5233], ["Ni", "1a", 0, 0, 0], ["Ni", "1e", 0.5, 0.5, 0], ["F", "2i", 0.1792, 0.441, 0.3161], ["F", "2i", 0.1853, 0.97, 0.2563], ["F", "2i", 0.287, 0.7864, 0.8175], ["F", "2i", 0.33, 0.3292, 0.7706]]}}, "values": {"formation_energy_eV_per_atom": -2.364, "energy_above_hull_meV_per_atom": 93, "band_gap_eV": 4.25, "gap_is_direct": false, "least_direct_gap_eV": 4.26, "density_g_per_cm3": 4.92, "volume_Å3_per_atom": 11.25, "magnetic_order": "antiferromagnetic", "kind_of_order_is_decided_in_this_method": true, "net_moment_μB_per_formula_unit": 0.0, "dimensions_of_bonding": 3, "is_polar": false, "nearest_neighbours_Å": {"Zn–F": 1.9, "Ni–F": 1.91}, "neighbours": {"Zn": "6 F at 1.90 to 2.21 Å [ZnF₆ octahedron, uneven bonds, angles 74 to 112°]", "Ni1 and Ni2": "6 F at 1.91 to 2.18 Å [NiF₆ octahedron, uneven bonds, angles 76 to 104°]", "F1": "1 Ni at 1.91 Å and 2 Zn at 2.00 and 2.09 Å", "F2": "1 Zn at 1.90 Å and 1 Ni at 1.91 Å (Zn–F–Ni 132°)", "F3": "1 Zn at 1.98 Å and 2 Ni at 2.06 Å", "F4": "2 Zn at 2.13 and 2.21 Å and 2 Ni at 2.17 and 2.18 Å"}, "shortest_distances_of_other_pairs_Å": {"Zn–Zn": 3.18, "Zn–Ni": 3.2, "Ni–Ni": 3.67}, "lowest_mixture_of_other_formulas": [{"formula": "NiF2", "space_group": "P4_2/mnm", "share_of_atoms": 0.5, "formation_energy_eV_per_atom": -2.309, "structure_is_from": "the Materials Project"}, {"formula": "ZnF2", "space_group": "P4_2/mnm", "share_of_atoms": 0.5, "formation_energy_eV_per_atom": -2.605, "structure_is_from": "the Materials Project"}], "energy_above_that_mixture_meV_per_atom": 93}, "notes_on_the_results": {"notes": ["Through its 6 F, Zn shares edges with 2 Zn and 2 Ni, and corners with 5 Ni. Through its 6 F, Ni1 shares corners with 8 Zn and 4 Ni (Ni–F–Ni 115 to 126°). Through its 6 F, Ni2 shares edges with 4 Zn, and corners with 2 Zn and 4 Ni (Ni–F–Ni 115 to 126°).", "Another structure of this formula, one from the Materials Project in space group C2/c, lies 8 meV per atom above the crystal.", "Occupations of the d shells' natural orbitals, out of 1 for each spin, with U = 2.4 eV on Ni: Ni1, majority 1.00 × 4, 0.99 and minority 1.00 × 3, 0.12, 0.07; Ni2, majority 1.00 × 4, 0.99 and minority 1.00 × 3, 0.12, 0.07."]}, "run_times": {"relaxation_and_ground_state": ["The learned potential PET-OMat, first guess at the structure, which DFT may not use (12 atoms): 10 s on 4 vCPUs (AMD EPYC).", "r²SCAN+U single point, 9 runs (12 atoms): from 8 s (72 k-points, light settings) to 18 s (64 k-points, spin-polarised) on 4 vCPUs (AMD EPYC), summing to 1.9 min.", "r²SCAN+U single point, 13 runs (spin-polarised): from 7 s (24 atoms, 36 k-points, light settings) to 20 s (24 atoms, 144 k-points) on 16 vCPUs (AMD EPYC), summing to 2.6 min.", "r²SCAN+U relaxation (12 atoms, 64 k-points, spin-polarised, 6 steps): 15 s on 16 vCPUs (AMD EPYC).", "r²SCAN+U single point with band energies, 2 runs (24 atoms, 144 k-points, spin-polarised): 22 s (bands at 30 k-points) and 52 s (bands at 144 k-points) on 16 vCPUs (AMD EPYC).", "Together these used 73 vCPU-minutes."]}}